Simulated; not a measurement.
{"title": "HCl splitting its H–Cl bond, from starts over InF₄ and O, on fluorinated bixbyite In₂O₃(111), with 10.1 F per nm²", "sort": "a cation's further halogenation", "process": "chemical etching, by neutral molecules or atoms in a vacuum, with no ions, light or solvent", "equation": "*InF₄ + HCl(g) → *InF₄–Cl + H (on 1 F)", "notation": "A star marks an atom that is bound to the rest of the solid, a dot a dangling bond, and (g) one molecule or atom in the gas. A cation is written with every halogen that touches it, shared ones included, and without its other anions, so that isn't its valence.", "surface": "fluorinated bixbyite In₂O₃(111), with 10.1 F per nm².", "molecules": ["HCl, hydrogen chloride"], "series": [{"series": "A molecule parts over two of the surface's atoms (the proton's relay: none; the surface: fluorinated bixbyite In₂O₃(111), with 10.1 F per nm²; the site: 1; the cation's halogens: F₄; the atoms to which its halves are drawn: In and O)", "what_changes": "the etchant", "here": "HCl"}, {"series": "A molecule parts over two of the surface's atoms (the etchant: HCl; the proton's relay: none; the cation's halogens: F₄; the atoms to which its halves are drawn: a cation and O)", "what_changes": "the surface and its site", "here": "fluorinated bixbyite In₂O₃(111), with 10.1 F per nm²; site 1, In and O"}], "method": {"slab": "The slab was cut from the bulk crystal, with 3 trilayers, of which the lowest is held. Some of the top layer's O were each exchanged for two F, at places that were sought with the learned potential PET-MAD and ranked in r²SCAN+rVV10. That layer is a disordered oxyfluoride, with one F in nine below the plane of its In. Its back is bare and relaxed. For this record DFT relaxed all but the 40 held atoms of the slab's 129 (In₄₈O₆₃F₁₈), in a periodic cell of 14.32 by 14.32 Å at 120° (1.78 nm²) that is 25 Å high. The cell's sides and the held atoms' places were set beforehand, with our DFT code, another plane-wave PAW code.", "dft": "Plane-wave PAW DFT in VASP 6.6.1, with a cutoff of 500 eV, the Γ point alone, Gaussian smearing of 0.01 eV and a dipole correction. Each gas is one molecule in a box, at the same cutoff. The PAW datasets are VASP's Cl_h, F_GW_new, H_GW, In_d and O_GW_new, whose projectors are applied in real space on slabs. Structures were converged on r²SCAN+rVV10's own forces, to 0.03 eV/Å unless a doubt says otherwise, by our optimiser, in which a learned potential only chooses the next point. Each energy is then a single point from a fresh start, with its total moment held at a whole number. Where a closed shell on a slab had orbitals that polarise easily, or a narrow gap, a start with opposed moments was tried too, and a triplet if that won, if the gap was narrow or, in r²SCAN+rVV10, if one atom had filled and empty levels close together. A molecule with a small gap was tried at other total moments. Other methods began from r²SCAN+rVV10's moments, and on a slab kept an open shell's total. The lowest state is given, and that search can miss a lower one. The values in HSE06-D3(BJ), rev-vdW-DF2 and RPBE are such single points on r²SCAN+rVV10's structures, and not those methods' own minima or saddles. RPBE has no dispersion term, so can put a state that dispersion binds, as it does a large adsorbed molecule, far too high. Short launches in RPBE start each run, seed its spins, and print the charges of r²SCAN+rVV10's orbitals, which they then hold still. Their energies and forces, of which VASP can warn, aren't used. HSE06's exact exchange is on VASP's coarser grid (PRECFOCK = Fast), which by an estimate puts about 1% of such cases off by 0.02 to 0.05 eV, or over 10% of a small value.", "search": "Paths were searched with the potential PET-MAD (PET-MAD-S 1.6, learned from r²SCAN without spin), with D3(BJ) added. From 2 choices of reacting atoms it relaxed 133 poses with the bonds half made, tried to climb from 18 of them to saddles, and drove the bonds from 10 other starts, and found 16 paths, repeats included. 8 of the lowest paths were then tried in DFT. The record gives one that runs downhill from the gas if there is one, and otherwise the lowest, preferring those without side reactions. Each saddle has a negative curvature in DFT, and was followed down on both sides. A lower path, or another reaction altogether, may exist. Any barrier between the gas and the path's start wasn't searched for in DFT. Beside those counts, a second search from 31 new starts, with another learned potential, offered DFT two further paths. The path that is given came from it.", "zero_point_terms": "They are harmonic, from the vibrations of 12 atoms at and around the reacting bonds, with all the others held. DFT's are from central differences of 0.03 Å, which soften the turning of an X–H, so that a free H₂'s or HF's reads up to about 200i cm⁻¹. "}, "known_errors": ["This sort of step hasn't been checked against measurements. Where 17 saddles from the same search were set against experiments, mostly for small molecules on silicon and metals, r²SCAN+rVV10's energy from the gas was off by 0.38 eV on average (70% of their mean size), and too low in 16. These checks, and any counts of repeated searches, are from calculations in our DFT code, another code. The quickest 26 of 28 steps that were searched afresh in both codes had the same sort of outcome, though in one a search found only a part of the path. Their r²SCAN+rVV10 barriers and other energies differed by a mean 0.018 eV (under 2%), and by at most 0.05 eV but for two reaction energies (0.13 and 0.28 eV), whose searches probably found different products. The other 2 weren't compared.", "In a random 44 steps with a whole barrier, a harder search from another seed moved that by a mean 0.04 eV (3%), and lowered no highest saddle by over 0.05 eV, but in two it found only a barrier 0.3 or 0.5 eV (5 or 48%) higher. Of eight with a partial or stray path, it lowered one by 1.05 eV (75% of those barriers' mean). Of 11 with no barrier, it gave a saddle in one. ", "Energies are electronic ones, extrapolated to no smearing, with no zero-point, thermal or entropy terms and no spin–orbit coupling. They hold for this slab and coverage, and the slab's size wasn't varied for this case."], "doubts": ["Some of these results are doubtful; see the notes after them."], "reacting_bonds": {"mechanism_searched": "The molecule's Cl goes to In. Its H is drawn towards O, but may end elsewhere.", "site_and_mechanism": "over two bonded atoms", "bonds_to_form": ["In105–Cl130"], "bonds_to_break": ["Cl130–H131"], "pairs_that_the_search_drew_together": ["O86–H131"], "bonds_free_to_break_or_stay": ["In105–O86"]}, "outcome": "One saddle was found on the path. The reacting atom loses a halogen on the way, so the path doesn't end in the named product.", "values": [{"quantity": "barrier, on a path to another product", "definition": "The energy of the saddle less that of the path's start.", "eV": {"r²SCAN+rVV10": 0.04, "HSE06-D3(BJ)": 0.02, "rev-vdW-DF2": 0.04, "RPBE": 0.12}, "agreement": "The slab's 3 methods with dispersion span 0.02 eV.", "zero_point_term_to_add_eV": {"r²SCAN+rVV10": -0.01}}, {"quantity": "saddle's energy from the gas, on a path to another product", "definition": "The energy of the saddle less that of the reactants apart. It's negative where the saddle lies below the gas's level.", "eV": {"r²SCAN+rVV10": -0.41, "HSE06-D3(BJ)": -0.36, "rev-vdW-DF2": -0.33, "RPBE": 0.11}, "agreement": "The slab's 3 methods with dispersion agree on the sign, and span 0.08 eV, or 20% of r²SCAN+rVV10's value. RPBE, without dispersion, has the opposite sign to r²SCAN+rVV10.", "zero_point_term_to_add_eV": {"r²SCAN+rVV10": 0.03}}, {"quantity": "reverse barrier, with further reactions", "definition": "The energy of the saddle less that of the path's end. It isn't that of the equation as written, since other bonds have changed too (in the path's end, In105–F119 parted).", "eV": {"r²SCAN+rVV10": 0.36, "HSE06-D3(BJ)": 0.42, "rev-vdW-DF2": 0.34, "RPBE": 0.32}, "agreement": "The slab's 3 methods with dispersion span 0.08 eV, or 22% of r²SCAN+rVV10's value.", "zero_point_term_to_add_eV": {"r²SCAN+rVV10": -0.05}}, {"quantity": "adsorption energy", "definition": "The energy of the path's start less that of the reactants apart. It's negative where the gas binds, before it reacts. Only places near the reacting sites were searched.", "eV": {"r²SCAN+rVV10": -0.45, "HSE06-D3(BJ)": -0.39, "rev-vdW-DF2": -0.37, "RPBE": -0.01}, "agreement": "The slab's 3 methods with dispersion agree on the sign, and span 0.08 eV, or 18% of r²SCAN+rVV10's value.", "zero_point_term_to_add_eV": {"r²SCAN+rVV10": 0.04}}, {"quantity": "reaction energy, with further reactions", "definition": "The energy of the path's end less that of the reactants apart. It's negative where the step releases energy. The product is the minimum in which this path ends, and may not be the lowest. It isn't that of the equation as written, since other bonds have changed too (in the path's end, In105–F119 parted).", "eV": {"r²SCAN+rVV10": -0.77, "HSE06-D3(BJ)": -0.78, "rev-vdW-DF2": -0.67, "RPBE": -0.21}, "agreement": "The slab's 3 methods with dispersion agree on the sign, and span 0.11 eV, or 14% of r²SCAN+rVV10's value. RPBE, without dispersion, has the same sign as r²SCAN+rVV10.", "zero_point_term_to_add_eV": {"r²SCAN+rVV10": 0.08}}], "states": {"about": "All of these are r²SCAN+rVV10's, unless a key names another method. An atom's number is its place in the cell, and a bonded neighbour is any atom within about 1.3 times the sum of the covalent radii, which at a saddle can be a mere contact. Energies count from the surface before the step, with any arriving gas far away. An imaginary wavenumber is from DFT's curvature along a direction that the optimiser's model gave, so its size is roughly a lower limit. Stiff vibrations are the harmonic ones above 1300 cm⁻¹, of the atoms around the reacting bonds alone. A slab's gap and edges are those of the whole thin slab at its k-points, surface states and underside included, so they aren't the material's own. Where a molecule has no bound empty level, its LUMO is a state of its box. The dipole is the whole cell's, and is positive where its positive end is on top. Bader's charges are from VASP's smooth valence density, in basins that critic2 found, and in tests lay up to 0.23 e from those of our DFT code (about 6% of Si's, and 10% of H's). ", "in_order": [{"state": "the surface before the step", "is": "a minimum", "lengths_Å": {"In105–O86": 2.11}, "bonded_neighbours_Å": {"O86": "In105 2.11, In98 2.14, In59 2.17, In94 2.28", "In105": "F116 2.08, F122 2.17, F119 2.17, F127 2.33, O86 2.11, O89 2.14"}, "bader_charges_e": {"O86": -1.25, "In105": 2.08}, "gap_eV": {"r²SCAN+rVV10": 1.51, "HSE06-D3(BJ)": 2.5}, "band_edges_from_the_vacuum_eV": {"r²SCAN+rVV10": {"highest_filled": -7.67, "lowest_empty": -6.16}, "HSE06-D3(BJ)": {"highest_filled": -8.45, "lowest_empty": -5.96}}, "dipole_e_Å": -1.12}, {"state": "the arriving gas", "is": "a molecule of HCl", "lengths_Å": {"Cl130–H131": 1.28}, "stiff_vibrations_per_cm": [2979], "bonded_neighbours_Å": {"Cl130": "H131 1.28", "H131": "Cl130 1.28"}, "bader_charges_e": {"Cl130": -0.3, "H131": 0.3}, "homo_lumo_gap_eV": {"r²SCAN+rVV10": 7.79, "HSE06-D3(BJ)": 8.3}}, {"state": "the path's start", "is": "a minimum", "energy_eV": -0.45, "lengths_Å": {"In105–Cl130": 2.82, "Cl130–H131": 1.29, "O86–H131": 4.25, "In105–O86": 2.13}, "stiff_vibrations_per_cm": [2849], "bonded_neighbours_Å": {"O86": "In105 2.13, In98 2.14, In59 2.21, In94 2.28", "In105": "F116 2.10, F122 2.16, F119 2.26, F127 2.39, O86 2.13, O89 2.17, Cl130 2.82", "Cl130": "H131 1.29, In105 2.82", "H131": "Cl130 1.29"}, "bader_charges_e": {"O86": -1.25, "In105": 2.06, "Cl130": -0.29, "H131": 0.38, "sum over the atoms from the gas": 0.08}, "gap_eV": {"r²SCAN+rVV10": 1.52, "HSE06-D3(BJ)": 2.5}, "dipole_e_Å": -0.87}, {"state": "the saddle", "is": "a saddle", "energy_eV": -0.41, "lengths_Å": {"In105–Cl130": 2.69, "Cl130–H131": 1.33, "O86–H131": 3.65, "In105–O86": 2.1}, "angles_deg": {"H131–Cl130–In105": 75, "O86–In105–Cl130": 120}, "stiff_vibrations_per_cm": [2287], "bonded_neighbours_Å": {"O86": "In105 2.10, In98 2.15, In94 2.26, In59 2.27", "In105": "F116 2.10, F122 2.15, F127 2.39, O86 2.10, O89 2.16, Cl130 2.69", "Cl130": "H131 1.33, In105 2.69", "H131": "Cl130 1.33"}, "bader_charges_e": {"O86": -1.25, "In105": 2.03, "Cl130": -0.38, "H131": 0.47, "sum over the atoms from the gas": 0.09}, "gap_eV": {"r²SCAN+rVV10": 1.52, "HSE06-D3(BJ)": 2.5}, "dipole_e_Å": -1.01, "other_bonds_since_the_reactants": "In105–F119 parted"}, {"state": "the path's end", "is": "a minimum", "energy_eV": -0.77, "lengths_Å": {"In105–Cl130": 2.47, "Cl130–H131": 1.71, "O86–H131": 3.22, "In105–O86": 2.13}, "stiff_vibrations_per_cm": [2222], "bonded_neighbours_Å": {"O86": "In105 2.13, In98 2.15, In94 2.19, In59 2.38", "In105": "F116 2.09, F122 2.19, F127 2.44, O86 2.13, O89 2.15, Cl130 2.47", "Cl130": "In105 2.47", "H131": "F119 1.03"}, "bader_charges_e": {"O86": -1.25, "In105": 1.98, "Cl130": -0.56, "H131": 0.7, "sum over the atoms from the gas": 0.14}, "gap_eV": {"r²SCAN+rVV10": 1.53, "HSE06-D3(BJ)": 2.51}, "dipole_e_Å": -1.25, "other_bonds_since_the_reactants": "F119–H131 formed, and In105–F119 parted"}]}, "structures": {"about": "Positions in Å of the reacting groups and the atoms that hold them, with the vacuum along +z. The minima and saddles are r²SCAN+rVV10's. The slab is periodic in its plane, so two bonded atoms may be printed a cell apart.", "the path's start": "In59 0.02 4.18 10.02; O86 0.19 4.06 12.22; O89 3.25 4.18 12.26; In94 -0.38 6.19 12.79; In98 -1.58 2.94 12.71; In105 1.69 3.74 13.69; F116 3.20 2.36 14.22; F119 0.24 5.25 14.54; F122 2.81 5.38 14.55; F127 0.07 1.99 13.95; Cl130 1.37 3.38 16.47; H131 0.85 4.55 16.40", "the saddle": "In59 0.02 4.18 10.03; O86 0.18 4.08 12.29; O89 3.25 4.14 12.24; In94 -0.39 6.21 12.80; In98 -1.59 2.94 12.72; In105 1.71 3.65 13.67; F116 3.24 2.32 14.23; F119 0.10 5.46 14.65; F122 2.72 5.36 14.49; F127 0.05 1.94 13.94; Cl130 1.16 3.51 16.30; H131 0.56 4.62 15.88", "the path's end": "In59 0.01 4.19 10.04; O86 0.16 4.14 12.41; O89 3.23 4.10 12.27; In94 -0.40 6.23 12.79; In98 -1.58 2.93 12.76; In105 1.74 3.56 13.71; F116 3.30 2.31 14.30; F119 -0.24 6.19 14.96; F122 2.55 5.45 14.44; F127 0.02 1.82 13.88; Cl130 0.59 3.76 15.89; H131 0.07 5.31 15.40"}, "notes_on_the_results": {"doubts": ["The ending has many forms. This is the lowest that a search found in this cell, and an adsorbate may bring about a lower one. The slab's highest filled level lies in its lower half, about 0.3 eV inside the upper half's gap.", "By the path's end, In105–F119 parted too. The search didn't ask for that, and the energies include it.", "One of the potential's lowest adsorbed complexes reacted as DFT relaxed it, by this step or another, so there may be a way with no barrier."]}, "run_times": ["search for the step's paths with the learned potential PET-MAD and D3(BJ) (131 atoms): 4,577 s on 16 vCPUs (AMD EPYC).", "starts for a second search with the learned potential PET-MAD and D3(BJ) (131 atoms): 678 s on 8 vCPUs (AMD EPYC).", "searches for saddles and their ends with a learned potential, and not DFT (131 atoms): 107 s on one shared H100.", "single points on a second search's paths with the learned potential PET-MAD and D3(BJ) (131 atoms): 114 s on 4 vCPUs (Intel Xeon).", "r²SCAN+rVV10 relaxation in VASP, with the learned potential PET-MAD choosing the steps, 5 runs (129 to 131 atoms): 1,104 to 4,051 s each on 32 vCPUs (AMD EPYC, Intel Xeon).", "r²SCAN+rVV10 single point in VASP, after a rough start in RPBE, 8 runs (129 to 131 atoms): 465 to 801 s each on 32 vCPUs (AMD EPYC, Intel Xeon).", "r²SCAN+rVV10 relaxation of a molecule in VASP, with the learned potential PET-MAD choosing the steps (2 atoms): 57 s on 8 vCPUs (AMD EPYC).", "r²SCAN+rVV10 single point of a molecule in VASP, after a rough start in RPBE (2 atoms): 91 s on 8 vCPUs (AMD EPYC).", "r²SCAN+rVV10 search for saddles and their ends in VASP, with the learned potential PET-MAD choosing the steps (131 atoms): 21,095 s on 32 vCPUs (AMD EPYC).", "search for the lowest product with the learned potential PET-MAD and D3(BJ) (131 atoms): 558 s on 16 vCPUs (AMD EPYC).", "rev-vdW-DF2 single point of a molecule in VASP, after a rough start in RPBE (2 atoms): 48 s on 8 vCPUs (AMD EPYC).", "RPBE single point of a molecule in VASP, after a rough start in RPBE (2 atoms): 26 s on 8 vCPUs (AMD EPYC).", "HSE06-D3(BJ) single point of a molecule in VASP, after a rough start in RPBE (2 atoms): 37 s on 8 vCPUs (AMD EPYC).", "rev-vdW-DF2 single point in VASP, after a rough start in RPBE, 4 runs (129 to 131 atoms): 565 to 809 s each on 16 vCPUs (AMD EPYC).", "RPBE single point in VASP, after a rough start in RPBE, 4 runs (129 to 131 atoms): 423 to 570 s each on 16 vCPUs (AMD EPYC, Intel Xeon).", "HSE06-D3(BJ) single point in VASP, after a rough start in RPBE, 4 runs (129 to 131 atoms): 1,585 to 3,232 s each on 32 vCPUs (AMD EPYC, Intel Xeon).", "r²SCAN+rVV10 force constants by finite differences in VASP, 4 runs (129 to 131 atoms): 12,557 to 24,396 s each on 32 vCPUs (AMD EPYC, Intel Xeon).", "r²SCAN+rVV10 force constants by finite differences in VASP (2 atoms): 359 s on 8 vCPUs (AMD EPYC)."]}